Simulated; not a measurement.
{"title": "The residual resistivity of Ir (fcc) with Si on sites of Ir, 2.9 for each 100 of all its sites", "composition, at.%": {"Ir": 97.1, "Si": 2.9}, "the perfect crystal": "Ir (fcc), Fm-3m (225)", "series": ["The residual resistivity of Ir (fcc) with Si on sites of Ir", "The residual resistivity of Ir (fcc) with defects, about 3 for each 100 of all the crystal's sites", "The residual resistivity of metals with Si on sites of the host, about 3 for each 100 of all the crystal's sites"], "method": "The Kubo–Greenwood formula, summed by our own script on the levels and velocities of plane-wave PAW DFT in VASP 6.6.1, in r²SCAN, PBEsol and LDA, all on structures that PBEsol relaxed at 400 eV on 2×2×2 k-points. Each method has one self-consistent run on each cell, on 8 other inequivalent k-points, at 400 eV, with a Gaussian smearing of 0.1 eV and the PBE PAW datasets Si and Ir. The runs have no spin, and no moments were tried. A periodic cell conducts perfectly by itself, so each one's conductivity, as a mean over directions, was summed with an added scattering rate η of 0.1 to 0.5 eV (a Lorentzian's half width), and fitted to 1/(ρ + aη) + cη. The result is the cells' mean ρ, and the extrapolation is our own. The atoms are at rest, so it leaves out phonons, as well as grain boundaries, surfaces, spin–orbit coupling and localisation beyond the cell.", "structures found by": "Three supercells of different shapes each had 208 Ir sites. In each, 6 random Ir atoms were replaced by Si. Each cell was shaken and relaxed on the learned potential PET-MAD, and PBEsol then relaxed its atoms and its cell. The disorder is frozen in, and wasn't annealed. We didn't calculate whether the crystal would hold so much, or would hold it in this form, so a real film may instead have other defects, clusters or a second phase.", "our tests": "We compared about 680 of our results with about 3 defects for each 100 sites, in PBEsol, with the dilute limit by another method and program, which they needn't match exactly. In hosts with ample carriers, about 530 defects with no spin gave a median of 0.99 times that limit, with four fifths between 0.78 and 1.22 times, and all between 0.3 and 2.5. Another 70 weak scatterers, whose limit is under 5 µΩ·cm, gave 0.8 to 2.3 times, and 34 that were run with spin 0.2 to 1.9. In semimetals and other hosts with few carriers, 46 gave 0.1 to 3.3 times. That leaves out the cases that we call unresolved and ten whose guests lay in another place, and no larger amount was compared. The functionals share these errors, so their spread is no bound on them.", "lab check": "This method narrowly passed its lab check on crystals. r²SCAN (or PBEsol, for three with moments) was off by a factor of 1.32 on average, where our limit for passing is 1.35, against the measured residual resistivities of 21 crystals with 2 to 26% of vacancies or solutes. It gave 0.6 to 1.3 times the measured value, but 3.5 times for one nitride whose perfect crystal is unstable. It put in the right order all ten pairs that differ only in amount, and whose measured values differ by over 20%. None had interstitials or exchanged atoms, and none was of NiAl, TiN, Ru, Mo, Rh or Ir.", "results": {"r²SCAN": {"the residual resistivity, in µΩ·cm": 12.1, "the same from each cell alone, µΩ·cm": [11.4, 12.9, 11.9], "the same from η of 0.2 to 0.6 eV, µΩ·cm": 12.7, "the same for the perfect crystal, which should give zero, µΩ·cm": 0.1, "states at the Fermi level, per eV and atom": 0.84, "the perfect crystal's states there": 0.81}, "PBEsol": {"the residual resistivity, in µΩ·cm": 12.4, "the same from each cell alone, µΩ·cm": [11.6, 12.9, 12.5], "the same from η of 0.2 to 0.6 eV, µΩ·cm": 13.0, "the same for the perfect crystal, which should give zero, µΩ·cm": 0.1, "states at the Fermi level, per eV and atom": 0.87, "the perfect crystal's states there": 0.84}, "LDA": {"the residual resistivity, in µΩ·cm": 12.2, "the same from each cell alone, µΩ·cm": [11.5, 12.8, 12.3], "the same from η of 0.2 to 0.6 eV, µΩ·cm": 12.8, "the same for the perfect crystal, which should give zero, µΩ·cm": 0.1, "states at the Fermi level, per eV and atom": 0.87, "the perfect crystal's states there": 0.84}}, "the methods' range, as % of their mean": 2, "the resistivity over the number of defects for each 100 of all the sites, µΩ·cm": {"r²SCAN": 4.2, "PBEsol": 4.3, "LDA": 4.2}, "each element's rough share of the states at the Fermi level within the atoms' spheres, in r²SCAN, %": {"Ir": 100, "Si": 0}, "the relaxed cells, in PBEsol": {"density, g/cm³": 22.2, "the perfect crystal's density, g/cm³": 22.6, "swelling over the perfect crystal with as many sites, % by volume (unsure by 0.5 points or more)": -0.4, "the largest principal strain of any cell against the perfect crystal, at equal volumes, % (unsure by up to 2 points)": 0.1, "rms move of the atoms from their sites, Å": 0.03, "shortest and typical distance from an atom of the first element to the nearest of the second, Å": {"Si–Si": [2.93, 4.51], "Si–Ir": [2.47, 2.62], "Ir–Ir": [2.62, 2.69]}}, "the first cell": {"vectors, Å": [[3.829, -9.58, 9.575], [3.826, -7.668, -11.492], [13.391, 5.747, 0.003]], "atoms, Å": [["Si", 15.31, -0.01, -3.84], ["Si", 11.49, -7.67, 7.67], ["Si", 3.82, -1.98, -2.08], ["Si", 11.45, 1.93, 1.92], ["Si", 3.81, 0.24, 0.0], ["Si", 3.81, -1.99, 2.06], ["Ir", 17.24, -3.85, -9.59], ["Ir", 17.22, -5.77, -7.68], ["Ir", 17.22, -7.67, -5.75], ["Ir", 15.3, -11.5, -3.84], ["Ir", 17.22, -9.59, -3.83], ["Ir", 19.13, -7.68, -3.83], ["Ir", 15.32, -13.41, -1.93], ["Ir", 17.22, -11.51, -1.91], ["Ir", 19.14, -9.6, -1.91], ["Ir", 11.48, -5.75, -9.57], ["Ir", 13.39, -3.85, -9.58], ["Ir", 15.31, -1.93, -9.57], ["Ir", 9.56, -9.59, -7.67], ["Ir", 11.48, -7.66, -7.66], ["Ir", 13.4, -5.75, -7.67], ["Ir", 15.33, -3.87, -7.7], ["Ir", 9.57, -11.5, -5.75], ["Ir", 11.49, -9.58, -5.75], ["Ir", 13.39, -7.67, -5.75], ["Ir", 15.31, -5.75, -5.75], ["Ir", 17.21, -3.84, -5.75], ["Ir", 9.57, -13.42, -3.83], ["Ir", 11.48, -11.5, -3.83], ["Ir", 13.39, -9.59, -3.84], ["Ir", 15.31, -7.67, -3.84], ["Ir", 17.22, -5.76, -3.83], ["Ir", 9.55, -15.32, -1.92], ["Ir", 11.48, -13.42, -1.92], ["Ir", 13.39, -11.51, -1.92], ["Ir", 15.3, -9.59, -1.92], ["Ir", 17.23, -7.68, -1.91], ["Ir", 15.3, -11.49, 0.01], ["Ir", 17.23, -9.59, 0.0], ["Ir", 19.14, -7.68, 0.01], ["Ir", 5.74, -7.66, -9.58], ["Ir", 7.64, -5.77, -9.58], ["Ir", 9.57, -3.83, -9.57], ["Ir", 5.73, -9.59, -7.67], ["Ir", 7.66, -7.69, -7.69], ["Ir", 9.56, -5.75, -7.66], ["Ir", 11.48, -3.83, -7.66], ["Ir", 13.4, -1.93, -7.65], ["Ir", 15.3, -0.01, -7.65], ["Ir", 5.74, -11.51, -5.75], ["Ir", 7.66, -9.58, -5.76], ["Ir", 9.56, -7.67, -5.75], ["Ir", 11.48, -5.75, -5.74], ["Ir", 13.41, -3.83, -5.76], ["Ir", 15.31, -1.89, -5.72], ["Ir", 7.64, -11.49, -3.84], ["Ir", 9.58, -9.59, -3.84], ["Ir", 11.48, -7.67, -3.83], ["Ir", 13.4, -5.75, -3.84], ["Ir", 15.31, -3.83, -3.84], ["Ir", 7.64, -13.4, -1.92], ["Ir", 9.56, -11.5, -1.92], ["Ir", 11.48, -9.58, -1.91], ["Ir", 13.39, -7.67, -1.91], ["Ir", 15.31, -5.75, -1.92], ["Ir", 17.23, -3.84, -1.91], ["Ir", 7.66, -15.33, 0.0], ["Ir", 9.56, -13.41, 0.0], ["Ir", 11.48, -11.5, 0.0], ["Ir", 13.4, -9.59, 0.01], ["Ir", 15.31, -7.67, 0.0], ["Ir", 17.22, -5.76, 0.0], ["Ir", 13.39, -11.5, 1.92], ["Ir", 15.3, -9.59, 1.91], ["Ir", 17.21, -7.67, 1.93], ["Ir", 3.82, -7.67, -7.65], ["Ir", 5.76, -5.75, -7.67], ["Ir", 7.65, -3.82, -7.64], ["Ir", 5.74, -7.67, -5.75], ["Ir", 7.65, -5.75, -5.74], ["Ir", 9.57, -3.84, -5.74], ["Ir", 11.48, -1.92, -5.74], ["Ir", 13.4, -0.01, -5.73], ["Ir", 5.74, -9.59, -3.84], ["Ir", 7.66, -7.67, -3.84], ["Ir", 9.58, -5.74, -3.83], ["Ir", 11.48, -3.83, -3.83], ["Ir", 13.41, -1.91, -3.83], ["Ir", 5.74, -11.51, -1.92], ["Ir", 7.66, -9.58, -1.92], ["Ir", 9.56, -7.66, -1.92], ["Ir", 11.48, -5.75, -1.92], ["Ir", 13.39, -3.83, -1.92], ["Ir", 15.3, -1.92, -1.92], ["Ir", 7.65, -11.5, 0.0], ["Ir", 9.57, -9.59, 0.0], ["Ir", 11.47, -7.66, 0.0], ["Ir", 13.4, -5.75, 0.0], ["Ir", 15.31, -3.84, 0.0], ["Ir", 7.66, -13.42, 1.92], ["Ir", 9.56, -11.5, 1.92], ["Ir", 11.47, -9.57, 1.92], ["Ir", 13.4, -7.67, 1.92], ["Ir", 15.31, -5.75, 1.92], ["Ir", 17.22, -3.83, 1.92], ["Ir", 13.4, -9.58, 3.83], ["Ir", 15.31, -7.67, 3.83], ["Ir", 17.22, -5.76, 3.83], ["Ir", 3.83, -5.76, -5.75], ["Ir", 5.73, -3.84, -5.74], ["Ir", 7.66, -1.93, -5.76], ["Ir", 3.82, -7.66, -3.83], ["Ir", 5.73, -5.74, -3.83], ["Ir", 7.64, -3.84, -3.82], ["Ir", 9.55, -1.92, -3.82], ["Ir", 11.48, -0.01, -3.82], ["Ir", 13.41, 1.89, -3.82], ["Ir", 5.75, -7.67, -1.92], ["Ir", 7.65, -5.75, -1.92], ["Ir", 9.56, -3.83, -1.91], ["Ir", 11.48, -1.92, -1.92], ["Ir", 13.4, -0.01, -1.92], ["Ir", 5.74, -9.59, 0.0], ["Ir", 7.66, -7.68, 0.0], ["Ir", 9.56, -5.74, 0.0], ["Ir", 11.47, -3.84, 0.0], ["Ir", 13.39, -1.93, 0.0], ["Ir", 15.28, -0.02, 0.0], ["Ir", 5.74, -11.5, 1.92], ["Ir", 7.66, -9.58, 1.92], ["Ir", 9.56, -7.66, 1.92], ["Ir", 11.48, -5.75, 1.92], ["Ir", 13.39, -3.84, 1.92], ["Ir", 15.3, -1.93, 1.92], ["Ir", 7.65, -11.5, 3.84], ["Ir", 9.56, -9.58, 3.84], ["Ir", 11.48, -7.66, 3.83], ["Ir", 13.4, -5.75, 3.84], ["Ir", 15.31, -3.84, 3.84], ["Ir", 13.38, -7.67, 5.76], ["Ir", 15.32, -5.75, 5.77], ["Ir", 17.22, -3.84, 5.74], ["Ir", 15.3, 1.89, -5.72], ["Ir", 3.81, -3.86, -3.83], ["Ir", 5.74, -1.92, -3.82], ["Ir", 7.66, 0.0, -3.84], ["Ir", 3.8, -5.77, -1.95], ["Ir", 5.71, -3.79, -1.88], ["Ir", 7.63, -1.91, -1.9], ["Ir", 9.54, 0.0, -1.91], ["Ir", 11.48, 1.91, -1.91], ["Ir", 13.41, 3.82, -1.89], ["Ir", 3.83, -7.67, -0.01], ["Ir", 5.76, -5.75, 0.01], ["Ir", 7.65, -3.83, 0.0], ["Ir", 9.55, -1.9, 0.0], ["Ir", 11.48, 0.02, 0.02], ["Ir", 13.37, 1.91, 0.02], ["Ir", 5.75, -7.67, 1.92], ["Ir", 7.65, -5.76, 1.91], ["Ir", 9.57, -3.83, 1.91], ["Ir", 11.48, -1.92, 1.92], ["Ir", 13.38, 0.0, 1.92], ["Ir", 5.74, -9.59, 3.84], ["Ir", 7.66, -7.66, 3.83], ["Ir", 9.57, -5.74, 3.83], ["Ir", 11.48, -3.83, 3.83], ["Ir", 13.39, -1.92, 3.83], ["Ir", 15.31, 0.0, 3.83], ["Ir", 5.74, -11.52, 5.76], ["Ir", 7.66, -9.61, 5.78], ["Ir", 9.57, -7.66, 5.75], ["Ir", 11.48, -5.77, 5.76], ["Ir", 13.4, -3.85, 5.75], ["Ir", 15.3, -1.92, 5.75], ["Ir", 13.38, -5.76, 7.66], ["Ir", 15.32, -3.83, 7.66], ["Ir", 1.92, -3.81, -1.88], ["Ir", 5.81, 0.05, -1.94], ["Ir", 3.82, -3.98, -0.01], ["Ir", 5.27, -1.75, -0.02], ["Ir", 7.62, -0.02, 0.0], ["Ir", 9.53, 1.91, -0.01], ["Ir", 11.49, 3.8, 0.02], ["Ir", 3.83, -5.77, 1.92], ["Ir", 5.71, -3.78, 1.87], ["Ir", 7.63, -1.92, 1.91], ["Ir", 9.59, 0.01, 1.91], ["Ir", 3.83, -7.66, 3.83], ["Ir", 5.74, -5.74, 3.82], ["Ir", 7.65, -3.84, 3.82], ["Ir", 9.55, -1.91, 3.82], ["Ir", 11.48, 0.01, 3.82], ["Ir", 5.76, -7.67, 5.75], ["Ir", 7.65, -5.74, 5.73], ["Ir", 9.57, -3.84, 5.74], ["Ir", 11.47, -1.93, 5.74], ["Ir", 5.73, -9.57, 7.65], ["Ir", 7.67, -7.7, 7.68], ["Ir", 9.58, -5.76, 7.66], ["Ir", 2.31, -1.79, 0.0], ["Ir", 5.77, 1.93, 0.0], ["Ir", 1.93, -3.8, 1.88], ["Ir", 5.76, 0.02, 1.92], ["Ir", 3.82, -3.84, 3.83], ["Ir", 3.83, -5.76, 5.75], ["Ir", 3.83, -7.66, 7.66], ["Ir", 0.03, -0.03, 0.0]]}, "run_times": ["relaxations with the learned potential PET-MAD, and not DFT, 4 runs (208 atoms): 30 to 53 s each on 4 vCPUs (AMD EPYC).", "PBEsol relaxation, in VASP, 4 runs (208 atoms): 1,807 to 2,381 s each on 32 vCPUs (AMD EPYC, Intel Xeon).", "r²SCAN single point with optical matrix elements, in VASP, 6 runs (208 atoms): 3,081 to 8,925 s each on 32 vCPUs (AMD EPYC, Intel Xeon).", "PBEsol single point with optical matrix elements, in VASP, 6 runs (208 atoms): 2,370 to 7,265 s each on 32 vCPUs (AMD EPYC, Intel Xeon).", "LDA single point with optical matrix elements, in VASP, 6 runs (208 atoms): 1,721 to 8,433 s each on 32 vCPUs (AMD EPYC, Intel Xeon)."]}